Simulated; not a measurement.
{"formula": "Na3LiP2O7", "space_group": "C222_1", "property": "surface energy and band edges", "of": {"face": "(0 0 1)", "termination": "half a plane of Na, with O at 0.68 Å beneath it as cut"}, "method": {"name": "r²SCAN on a slab, with HSE06 for the band edges that are marked so", "program": "dft", "known_error": "In our tests on ten faces, ionisation energies were on average 0.4 eV off in HSE06 and 0.8 in r²SCAN, and up to 1.1 and 1.7 too low (MgO), and seven faces' affinities 0.3 and 0.4 eV off on average, and up to 0.9 and 1.2; the surface energy is untested."}, "notes": ["The band edges are the crystal's own, and leave out the face's states in the gap.", "The cut leaves half of one plane on each side, and a face that ends in a whole plane can have very different values.", "The cut breaks 20.0 Na–O (2.34 to 2.85 Å) bonds per nm², for the two new faces together.", "The slab is bare and stoichiometric. A learned potential (PET-OMat) chose its cut and starting positions, from which r²SCAN relaxed it, with its middle held. A reconstruction may have been missed.", "The remaining notes are on the crystal's structure and ground state.", "The gap in r²SCAN is typically 20 to 30% too narrow, by our tests."], "caution": "Some of these results are doubtful; see the notes after them.", "values": {"surface_energy_J_per_m2": 0.49, "ionisation_energy_eV": 6.32, "electron_affinity_eV": 0.5, "ionisation_energy_hse06_eV": 7.16, "electron_affinity_hse06_eV": 0.23, "gap_at_face_eV": 5.42, "filled_surface_states_above_valence_top_eV": 0.11, "empty_surface_states_below_conduction_bottom_eV": 0.3, "tensile_surface_stress_averaged_over_directions_N_per_m": 0.0, "outer_atoms_move_out_from_slab_middle_A": {"Na": -0.39}}, "structure": {"cell": {"a": 5.485, "b": 9.108, "c": 12.2}, "sites": [["Na", "4a", 0.1544, 0, 0], ["Na", "8c", 0.1271, 0.3268, 0.8802], ["Li", "4b", 0, 0.0399, 0.25], ["P", "8c", 0.1419, 0.3326, 0.1481], ["O", "4b", 0, 0.4097, 0.25], ["O", "8c", 0.0429, 0.3254, 0.4442], ["O", "8c", 0.147, 0.0621, 0.6276], ["O", "8c", 0.227, 0.1821, 0.1871]], "relaxed_in": "r²SCAN", "starting_structure": "a calculated one from the Materials Project", "slab": {"atoms": 104, "thickness_A": 24.4, "surface_cell": {"a": 5.49, "b": 9.11, "gamma": 90.0}}}, "ground_state": {"method": "r²SCAN", "program": "dft", "energy_above_hull_meV_per_atom": 0, "magnetic_order": "none"}, "notes_on_the_results": {"notes": ["The lowest of the face's empty states lies only 0.79 eV under the vacuum level, and so may reach well outside the face."]}, "run_times": {"this_property": ["The learned potential PET-OMat, first guess at the structure, which DFT may not use (26 atoms): 12 s on 4 vCPUs (AMD EPYC).", "The learned potential PET-OMat, screening and relaxations of candidate slabs, 4 runs: from 4.0 min (at most 128 atoms, 1 face) to 18 min (at most 128 atoms, 12 faces) on 16 vCPUs (AMD EPYC), summing to 34 min.", "r²SCAN relaxation in a fixed cell, 6 runs (cell with vacuum): from 31 s (78 atoms, 6 k-points, 8 steps) to 4.4 min (130 atoms, 6 k-points, 10 steps) on 16 vCPUs, summing to 8.8 min.", "r²SCAN single point, 8 runs (cell with vacuum): from 20 s (78 atoms, 3 k-points) to 2.2 min (130 atoms, 8 k-points) on 16 vCPUs, summing to 7.3 min.", "r²SCAN single point, 4 runs: from 31 s (26 atoms, 48 k-points) to 57 s (52 atoms, 24 k-points) on 4 vCPUs (Intel Xeon), summing to 2.6 min.", "r²SCAN single point with band energies, 3 runs (bands at 18 k-points, cell with vacuum): from 2.7 min (104 atoms, 12 k-points) to 4.1 min (130 atoms, 8 k-points) on 16 vCPUs (Intel Xeon), summing to 11 min.", "r²SCAN single point with band energies, 2 runs (26 atoms, bands at 1 k-point): 15 s (24 k-points) and 17 s (32 k-points) on 4 vCPUs (Intel Xeon).", "HSE06 single point, 4 runs: from 29 s (26 atoms, 24 k-points) to 2.8 min (78 atoms, 3 k-points, cell with vacuum) on 16 vCPUs (Intel Xeon), summing to 6.9 min.", "Together these used 18 vCPU-hours.", "These runs were for 3 cuts of its faces together."]}}